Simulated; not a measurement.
{"formula": "MnPd4Cu4", "space_group": "I4/mmm", "property": "relaxed structure and formation energy", "method": {"name": "r²SCAN", "program": "dft", "known_error": "On magnetic metals in our tests, it missed measured formation enthalpies by 0.08 eV per atom and volumes by 2% on average. Its competing phases and elements may have used any of our builds. Put on one zero, their energies agreed within 0.13 meV per atom in nine of ten, but about one magnetic run in fifty ended in another state."}, "notes": ["A learned potential took the relaxation's first steps, and DFT finished it. No distortion of lower symmetry was looked for, except any that an order of spins or orbitals brings, so the crystal may be unstable against one.", "The hull is built from a list of measured and predicted phases of these elements, in the same method. Most of those were relaxed by a learned potential and then loosely by DFT, which in a few left the potential's cell as it was.", "In our tests the cohesive energies of 22 transition metals missed by 0.4 eV per atom on average, and a compound carries its elements' errors in proportion.", "The states at the Fermi level are averaged over about 0.1 eV.", "The formation energy is relative to antiferromagnetic δ-Mn (lower in r²SCAN than its usual form), fcc Pd (ferromagnetic in r²SCAN, unlike the real metal; the moments lower that metal by about 10 meV per Pd atom) and fcc Cu.", "Our list of phases has no other structure of this formula, so none was compared.", "r²SCAN can give a metal moments that are too large, or that the real one lacks, and can choose the wrong order."], "values": {"formation_energy_eV_per_atom": -0.192, "energy_above_hull_meV_per_atom": 42, "cohesive_energy_eV_per_atom": 4.1, "band_gap_eV": 0.0, "states_at_fermi_level_per_eV_per_atom": 0.32, "unenhanced_sommerfeld_coefficient_mJ_per_K2_per_mol_of_atoms": 0.76, "density_g_per_cm3": 10.12, "volume_Å3_per_atom": 13.39, "magnetic_order": "ferromagnetic", "kind_of_order_is_decided_in_this_method": true, "net_moment_μB_per_formula_unit": 4.61, "dimensions_of_bonding": 3, "is_polar": false, "nearest_neighbours_Å": {"Mn–Pd": 2.56, "Pd–Cu": 2.63}, "neighbours": {"Mn": "4 Pd at 2.56 Å and 8 Cu at 2.67 Å [cuboctahedron]", "Pd": "1 Mn at 2.56 Å, 6 Cu (4 at 2.63 and 2 at 2.65 Å) and 5 Pd (4 at 2.77 and 1 at 2.83 Å) [cuboctahedron]", "Cu": "6 Pd (4 at 2.63 and 2 at 2.65 Å), 4 Cu (2 at 2.64 and 2 at 2.68 Å) and 2 Mn at 2.67 Å [cuboctahedron]"}, "shortest_distances_of_other_pairs_Å": {"Mn–Mn": 3.83}, "lowest_mixture_of_other_formulas": [{"formula": "MnPd4Cu3", "space_group": "P4/mmm", "share_of_atoms": 0.667, "formation_energy_eV_per_atom": -0.257, "structure_is_from": "Alexandria"}, {"formula": "PdCu3", "space_group": "P4/mmm", "share_of_atoms": 0.222, "formation_energy_eV_per_atom": -0.102, "structure_is_from": "the Materials Project"}, {"formula": "MnPd2Cu", "space_group": "P4/mmm", "share_of_atoms": 0.111, "formation_energy_eV_per_atom": -0.364, "structure_is_from": "OQMD"}], "energy_above_that_mixture_meV_per_atom": 42}, "structure": {"cell": {"a": 7.937, "c": 3.826}, "sites": [["Mn", "2a", 0, 0, 0], ["Pd", "8i", 0.322, 0, 0], ["Cu", "8h", 0.3335, 0.3335, 0]], "relaxed_in": "r²SCAN", "before_relaxation": {"source": "a calculated one from the Alexandria database", "space_group": "I4/mmm", "cell": {"a": 8.013, "c": 3.871}, "sites": [["Mn", "2a", 0, 0, 0], ["Pd", "8i", 0.3223, 0, 0], ["Cu", "8h", 0.335, 0.335, 0]]}}, "run_times": {"relaxation_and_ground_state": ["The learned potential PET-OMat, first guess at the structure, which DFT may not use (9 atoms): 9 s on 4 vCPUs (Intel Xeon).", "r²SCAN single point, 4 runs (spin-polarised): from 9 s (9 atoms, 81 k-points) to 32 s (18 atoms, 160 k-points, light settings) on 4 vCPUs (Intel Xeon), summing to 72 s.", "r²SCAN single point, 5 runs (spin-polarised): from 12 s (18 atoms, 160 k-points, light settings) to 29 s (36 atoms, 80 k-points, light settings) on 16 vCPUs (AMD EPYC), summing to 1.7 min.", "r²SCAN relaxation, 3 runs (spin-polarised): from 11 s (9 atoms, 320 k-points, 6 steps) to 29 s (18 atoms, 400 k-points, 5 steps) on 16 vCPUs (AMD EPYC), summing to 59 s.", "r²SCAN single point with band energies (9 atoms, 1,029 k-points, bands at 229 k-points, spin-polarised): 25 s on 16 vCPUs (AMD EPYC).", "Together these used 55 vCPU-minutes."]}}